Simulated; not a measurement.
{"formula": "RbReCl4", "space_group": "Cmcm", "property": "refractive index and optical absorption", "method": {"name": "r²SCAN+rVV10 by independent particles, moved to HSE06's gap, without excitons, local fields, phonons or spin–orbit coupling", "program": "dft", "known_error": "In our tests on 54 crystals with direct gaps over 1.2 eV, it missed the refractive index measured below the gap by 3% on average, while Abbe numbers were about a quarter too high, and absorption near the edge was often only half the measured."}, "notes": ["If p, d or f levels of Re form a band edge, spin–orbit coupling mixes them, which can brighten a weak or forbidden transition, though not one that parity forbids, and can shrink the spread between polarisations.", "The onsets share the error of HSE06's gap. We have no test on such crystals, and in our tests on other compounds of early transition metals HSE06 was usually wider than the measured gap, mostly an edge of absorption, by 0.4 to 1.0 eV.", "The remaining notes are on the crystal's structure and ground state.", "The gap of a halide in r²SCAN+rVV10 is typically 25 to 35% too narrow, by our tests."], "caution": "Some of these results are doubtful; see the notes after them.", "values": {"refractive_index_at_long_wavelengths": 2.25, "electronic_permittivity": 5.08, "refractive_index_at_589_nm": 1.84, "refractive_index_at_589_nm_by_polarisation": {"along a": 2.3, "along b": 1.47, "along c": 1.64}, "birefringence_at_long_wavelengths": 0.154, "birefringence_at_589_nm": 0.834, "abbe_number": null, "onset_of_direct_absorption_at_1_per_μm_eV": 1.67, "onset_above_band_gap_eV": 0.03, "onset_of_direct_absorption_at_10_per_μm_eV": 1.8, "direct_absorption_at_589_nm_per_μm": 0.34, "efficiency_of_an_ideal_solar_cell_0.5_μm_thick_by_direct_absorption_percent": 20.0}, "structure": {"cell": {"a": 10.386, "b": 14.893, "c": 11.979}, "sites": [["Rb", "4c", 0, 0.2451, 0.25], ["Rb", "8e", 0.2465, 0, 0], ["Re", "4c", 0, 0.8515, 0.25], ["Re", "8f", 0, 0.2902, 0.6486], ["Cl", "4c", 0, 0.0263, 0.25], ["Cl", "4c", 0, 0.5695, 0.25], ["Cl", "8f", 0, 0.1488, 0.5474], ["Cl", "8f", 0, 0.3766, 0.0384], ["Cl", "8g", 0.2194, 0.8819, 0.25], ["Cl", "16h", 0.2184, 0.3053, 0.6198]], "relaxed_in": "r²SCAN+rVV10", "starting_structure": "a calculated one from the Materials Project"}, "ground_state": {"method": "r²SCAN+rVV10", "program": "dft", "energy_above_hull_meV_per_atom": 46, "magnetic_order": "none"}, "notes_on_the_results": {"notes": ["Every transition is moved up by 0.50 eV, which makes the least direct gap 1.67 eV, as in HSE06. The band gap in HSE06 is 1.64 eV, and without phonons nothing is absorbed between the two.", "The transition across r²SCAN+rVV10's least direct gap, at Γ, is weak: its Kane energy 2|p|²/m is 0.21 eV, as a mean over polarisations (0.00 along a, 0.00 along b and 0.63 along c). The first transition at that point whose mean Kane energy is 1 eV or more lies 2.12 eV higher.", "Some polarisation reaches 1 per μm at 1.67 eV, and at 1.78 eV all of them do, a spread of 0.12 eV. By axis, it is first reached at 1.78 eV along a, 1.78 eV along b and 1.67 eV along c.", "Up to 9 eV, the mean ε₂, smoothed by 0.1 eV, has 8 peaks, of which the lowest in energy and the most prominent are 4.1 at 1.9 eV, 3.6 at 2.8 eV, 3.9 at 4.2 eV and 4.5 at 7.7 eV.", "Light of 589 nm lies above the direct gap, so the index there is the real part of a complex one, which we haven't tested and which can change fast with the wavelength. The mean index rises by 0.2257 from 656 to 486 nm, for an Abbe number of 3.8, which doesn't count, since the crystal absorbs at or near those wavelengths.", "Sunlight (AM1.5G) offers 24.4 mA/cm² above the band gap of 1.64 eV, of which a film 500 nm thick on a mirror, with no reflection at its front, absorbs 16.3. With only the radiative loss of a perfect absorber with that gap, a film's efficiency would be 20.0%."]}, "run_times": {"this_property": ["HSE06 single point with band energies (36 atoms, 8 k-points, bands at 5 k-points): 62 s on 32 vCPUs (AMD EPYC).", "r²SCAN+rVV10 single point with independent-particle optics (36 atoms, 3×3×3 k-mesh, 353 bands, k·p interpolation between the k-points): 66 s on 16 vCPUs (AMD EPYC).", "r²SCAN+rVV10 single point with independent-particle optics (36 atoms, 3×3×3 k-mesh, 1 k-point for the optics, 84 empty bands): 35 s on 16 vCPUs (AMD EPYC).", "Together these used 60 vCPU-minutes."]}}